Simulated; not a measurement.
{"formula": "Y3Pt7Au2", "space_group": "R-3m", "property": "relaxed structure and formation energy", "method": {"name": "r²SCAN", "program": "our DFT code", "known_error": "On alloys and other crystals with few anions or none in our tests, it missed measured formation enthalpies by 0.05 eV per atom and volumes by 1.5% on average. Its competing phases and elements may have used any of our builds. Put on one zero, their energies agreed within 0.13 meV per atom in nine of ten, but about one magnetic run in fifty ended in another state."}, "notes": ["A learned potential took the relaxation's first steps, and DFT finished it. No distortion of lower symmetry was looked for, except any that an order of spins or orbitals brings, so the crystal may be unstable against one.", "The values with spin–orbit coupling rest on a further run, with no atom moved. All the others leave it out. In our tests on six compounds, our DFT code and VASP differed by 0.01 eV per atom on average in the coupling's effect on the formation energy.", "The hull is built from a list of measured and predicted phases of these elements, in the same method. Most of those were relaxed by a learned potential and then loosely by DFT, which in a few left the potential's cell as it was.", "In our tests the cohesive energies of 22 transition metals missed by 0.4 eV per atom on average, and a compound carries its elements' errors in proportion.", "The states at the Fermi level are averaged over about 0.1 eV.", "A label such as Y1 counts that element's sites, in the structure's order.", "The formation energy is relative to hcp Y (ferromagnetic in r²SCAN, unlike the real metal; the moments lower that metal by about 40 meV per Y atom), fcc Pt and fcc Au.", "Our list of phases has no other structure of this formula, so none was compared."], "values": {"formation_energy_eV_per_atom": -0.931, "energy_above_hull_meV_per_atom": 80, "cohesive_energy_eV_per_atom": 5.84, "band_gap_eV": 0.0, "states_at_fermi_level_per_eV_per_atom": 0.54, "unenhanced_sommerfeld_coefficient_mJ_per_K2_per_mol_of_atoms": 1.26, "density_g_per_cm3": 14.96, "volume_Å3_per_atom": 18.74, "magnetic_order": "none", "formation_energy_with_spin_orbit_eV_per_atom": -0.92, "band_gap_with_spin_orbit_eV": 0.0, "states_at_fermi_level_with_spin_orbit_per_eV_per_atom": 0.58, "dimensions_of_bonding": 3, "is_polar": false, "nearest_neighbours_Å": {"Pt–Pt": 2.65, "Pt–Au": 2.78, "Y–Pt": 3.05, "Y–Au": 3.13}, "neighbours": {"Y1": "6 Au at 3.13 Å, 12 Pt at 3.55 Å and 2 Y at 3.70 Å", "Y2": "12 Pt (6 at 3.05, 3 at 3.21 and 3 at 3.23 Å) and 4 Y (3 at 3.45 and 1 at 3.70 Å)", "Pt1": "6 Pt at 2.65 Å and 6 Y at 3.21 Å [icosahedron]", "Pt2": "5 Pt (1 at 2.65, 2 at 2.67 and 2 at 2.75 Å), 2 Au at 2.78 and 2.79 Å and 5 Y (2 at 3.05, 1 at 3.23 and 2 at 3.55 Å) [icosahedron]", "Au": "6 Pt (3 at 2.78 and 3 at 2.79 Å), 3 Y at 3.13 Å and 3 Au at 3.13 Å"}, "lowest_mixture_of_other_formulas": [{"formula": "Y2Pt5Au", "space_group": "Pbam", "share_of_atoms": 0.933, "formation_energy_eV_per_atom": -1.029, "structure_is_from": "Alexandria"}, {"formula": "YAu3", "space_group": "Pmmn", "share_of_atoms": 0.067, "formation_energy_eV_per_atom": -0.759, "structure_is_from": "the Materials Project"}], "energy_above_that_mixture_meV_per_atom": 80}, "structure": {"cell": {"a": 5.419, "c": 26.531}, "sites": [["Y", "3a", 0, 0, 0], ["Y", "6c", 0, 0, 0.1395], ["Pt", "3b", 0, 0, 0.5], ["Pt", "18h", 0.1643, 0.8357, 0.2466], ["Au", "6c", 0, 0, 0.3336]], "relaxed_in": "r²SCAN", "before_relaxation": {"source": "a guess, made by putting other elements into a known structure and scaling its cell", "space_group": "R-3m", "cell": {"a": 5.459, "c": 26.519}, "sites": [["Y", "3a", 0, 0, 0], ["Y", "6c", 0, 0, 0.1395], ["Pt", "3b", 0, 0, 0.5], ["Pt", "18h", 0.1652, 0.8348, 0.2487], ["Au", "6c", 0, 0, 0.3333]]}}, "notes_on_the_results": {"notes": ["No lower state came from starting with parallel spins."]}, "run_times": {"relaxation_and_ground_state": ["The learned potential PET-MAD, first guess at the structure, which DFT may not use (12 atoms): 17 s on 4 vCPUs (AMD EPYC).", "Our DFT code, r²SCAN single point, 5 runs (12 atoms): from 8 s (49 k-points, spin-polarised) to 24 s (500 k-points) on 4 vCPUs (AMD EPYC), summing to 79 s.", "Our DFT code, r²SCAN relaxation (12 atoms, 196 k-points, 5 steps): 10 s on 16 vCPUs (AMD EPYC).", "Our DFT code, r²SCAN single point with band energies (12 atoms, 242 k-points, bands at 98 k-points): 11 s on 16 vCPUs (AMD EPYC).", "Our DFT code, r²SCAN single point with density of states (12 atoms, 108 k-points, 864-point k-mesh for the density of states): 9 s on 16 vCPUs (AMD EPYC).", "Our DFT code, r²SCAN+SOC single point with density of states (12 atoms, 108 k-points, 864-point k-mesh for the density of states): 25 s on 16 vCPUs (AMD EPYC).", "Together these used 21 vCPU-minutes."]}}